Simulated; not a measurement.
{"formula": "BiMnSnO6", "space_group": "Pc", "property": "relaxed structure and formation energy", "method": {"name": "r²SCAN+U (U = 1.7 eV on Mn)", "program": "dft", "known_error": "On oxides and halides with a U in our tests, it missed measured formation enthalpies by 0.03 eV per atom and volumes by 1% on average. Its competing phases and elements may have used one too. Put on one zero, their energies agreed within 0.13 meV per atom in nine of ten, but about one magnetic run in fifty ended in another state."}, "notes": ["A learned potential took the relaxation's first steps, and DFT finished it. No distortion of lower symmetry was looked for, except any that an order of spins or orbitals brings, so the crystal may be unstable against one.", "The values with spin–orbit coupling rest on a further run, with no atom moved and the spins started along c. All the others leave it out. In our tests on four compounds of Pb, formation energies lay 0.12 eV per atom below measured enthalpies on average without the coupling, and 0.03 below with it.", "The hull is built from a list of measured and predicted phases of these elements, in the same method. Most of those were relaxed by a learned potential and then loosely by DFT, which in a few left the potential's cell as it was.", "The energies of the metals with a U, and of O₂, F₂ and Cl₂, each have a shift that is fitted to measured formation enthalpies.", "A label such as O1 counts that element's sites, in the structure's order.", "Our list of phases has no other structure of this formula, so none was compared.", "Its two gaps alone don't show whether spin–orbit coupling has inverted the bands.", "r²SCAN+U can choose the wrong magnetic order, or give one to a crystal that really has none.", "With a U, an order of the d orbitals can distort a crystal far more than it really does."], "caution": "Some of these results are doubtful; see the notes after them.", "values": {"formation_energy_eV_per_atom": -1.579, "energy_above_hull_meV_per_atom": 108, "band_gap_eV": 0.0, "states_at_fermi_level_per_eV_per_atom": 0.012, "unenhanced_sommerfeld_coefficient_mJ_per_K2_per_mol_of_atoms": 0.03, "density_g_per_cm3": 7.3, "volume_Å3_per_atom": 12.1, "magnetic_order": "antiferromagnetic", "kind_of_order_is_decided_in_this_method": false, "net_moment_μB_per_formula_unit": 0.0, "formation_energy_with_spin_orbit_eV_per_atom": -1.523, "band_gap_with_spin_orbit_eV": 0.07, "dimensions_of_bonding": 3, "is_polar": true, "nearest_neighbours_Å": {"Mn–O": 1.93, "Sn–O": 2.03, "Bi–O": 2.07}, "neighbours": {"Bi": "6 O at 2.07 to 2.15 Å [BiO₆ octahedron, angles 76 to 102°]", "Mn": "6 O at 1.93 to 2.11 Å [MnO₆ octahedron, angles 77 to 101°]", "Sn": "6 O at 2.03 to 2.09 Å [SnO₆ octahedron, angles 75 to 102°]", "O1, O2, O3, O4, O5 and O6": "1 Mn at 1.93 to 2.11 Å, 1 Sn at 2.03 to 2.09 Å and 1 Bi at 2.07 to 2.15 Å"}, "shortest_distances_of_other_pairs_Å": {"Bi–Sn": 3.2, "Bi–Mn": 3.21, "Mn–Sn": 3.21}, "lowest_mixture_of_other_formulas": [{"formula": "Bi3Mn3O11", "space_group": "Pn-3", "share_of_atoms": 0.63, "formation_energy_eV_per_atom": -1.637, "structure_is_by_analogy": true}, {"formula": "SnO2", "space_group": "P4_2/mnm", "share_of_atoms": 0.333, "formation_energy_eV_per_atom": -1.968, "structure_is_from": "the Materials Project"}, {"formula": "O2", "share_of_atoms": 0.037}], "energy_above_that_mixture_meV_per_atom": 108}, "structure": {"cell": {"a": 4.759, "b": 4.764, "c": 10.564, "beta": 114.62}, "sites": [["Bi", "2a", 0, 0.2383, 0], ["Mn", "2a", 0.336, 0.2501, 0.3337], ["Sn", "2a", 0.6682, 0.2619, 0.6677], ["O", "2a", 0.0339, 0.4507, 0.8321], ["O", "2a", 0.3135, 0.078, 0.4947], ["O", "2a", 0.3673, 0.429, 0.1763], ["O", "2a", 0.6312, 0.0491, 0.8299], ["O", "2a", 0.6916, 0.4539, 0.5009], ["O", "2a", 0.9758, 0.0401, 0.1694]], "relaxed_in": "r²SCAN+U (U = 1.7 eV on Mn)", "before_relaxation": {"source": "a calculated one from the Alexandria database", "space_group": "P4_2nm", "cell": {"a": 4.919, "c": 9.561}, "sites": [["Bi", "2a", 0, 0, 0], ["Mn", "2a", 0, 0, 0.3347], ["Sn", "2a", 0, 0, 0.6675], ["O", "4c", 0.1834, 0.1834, 0.4958], ["O", "4c", 0.1904, 0.1904, 0.1769], ["O", "4c", 0.1955, 0.1955, 0.8304]]}}, "notes_on_the_results": {"notes": ["The states at the Fermi level are averaged over about 0.1 eV. The mesh of k-points doesn't resolve so few, so they and the Sommerfeld coefficient are only rough.", "The crystal's relaxation began in space group P4_2nm with 18 atoms in the primitive cell, and didn't keep that symmetry.", "Through its 6 O, Bi shares edges with 1 Mn and 1 Sn, and corners with 4 Mn and 4 Sn. Through its 6 O, Mn shares edges with 1 Bi and 1 Sn, and corners with 4 Bi and 4 Sn. Through its 6 O, Sn shares edges with 1 Bi and 1 Mn, and corners with 4 Bi and 4 Mn.", "The formation energy is relative to rhombohedral Bi, Mn's fitted energy, grey Sn and O₂'s fitted energy.", "Occupations of the d shells' natural orbitals, out of 1 for each spin, with U = 1.7 eV on Mn: Mn, majority 1.00, 0.99 × 2, 0.96, 0.45 and minority 0.23, 0.16, 0.09, 0.06, 0.04.", "The electrons with a U may settle in several states, and this is the lowest that a search found in this cell. The orbitals with a U have less symmetry than the starting structure, and the atoms were free to follow.", "Any gap is under 0.05 eV, as the valence and conduction bands touch or nearly do.", "The crystal comes out as a metal with its U, which suits insulators: a U favours moments, and an order of charges or orbitals that would open a gap can be missed."]}, "run_times": {"relaxation_and_ground_state": ["The learned potential PET-OMat, first guess at the structure, which DFT may not use (18 atoms): 7 s on 4 vCPUs (Intel Xeon).", "r²SCAN+U single point, 6 runs (18 atoms, spin-polarised): from 21 s (128 k-points, light settings) to 35 s (150 k-points, light settings) on 4 vCPUs (AMD EPYC), summing to 3.0 min.", "r²SCAN+U single point, 34 runs (spin-polarised): from 14 s (18 atoms, 128 k-points, light settings) to 4.7 min (36 atoms, 224 k-points) on 16 vCPUs, summing to 32 min.", "r²SCAN+U search for the lowest filling of the orbitals, 3 runs (spin-polarised, light settings): from 34 s (18 atoms, 18 k-points) to 43 s (36 atoms, 6 k-points) on 4 vCPUs (AMD EPYC), summing to 1.9 min.", "r²SCAN+U relaxation, 8 runs (spin-polarised): from 35 s (18 atoms, 192 k-points, 7 steps) to 4.0 min (36 atoms, 90 k-points, 7 steps) on 16 vCPUs (AMD EPYC), summing to 16 min.", "r²SCAN+U single point with band energies, 2 runs (18 atoms, 448 k-points, spin-polarised): 99 s (bands at 29 k-points) and 3.4 min (bands at 499 k-points) on 16 vCPUs (AMD EPYC).", "r²SCAN+U single point with density of states (18 atoms, 90 k-points, 720-point k-mesh for the density of states, spin-polarised): 2.5 min on 16 vCPUs (AMD EPYC).", "r²SCAN+U+SOC single point with density of states (18 atoms, 90 k-points, 720-point k-mesh for the density of states): 12 min on 16 vCPUs (AMD EPYC).", "r²SCAN+U+SOC single point with band energies, 2 runs (18 atoms, 90 k-points): 3.9 min (bands at 18 k-points) and 20 min (with a search for the band edges over many further k-points) on 16 vCPUs (AMD EPYC).", "Together these used 25 vCPU-hours."]}}